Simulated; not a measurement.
{"formula": "LuInO3", "space_group": "P6_3cm", "property": "spin–orbit splittings at the band edges", "method": {"name": "r²SCAN with spin–orbit coupling", "program": "dft", "known_error": "In our tests on 11 semiconductors with no atom heavier than tellurium, r²SCAN's split-off energies were typically 5% under the measured ones (in Carrier and Wei, arXiv:cond-mat/0403409), while its gaps are usually too narrow, and its spin splittings have had only one test against measurement (Sakano et al., arXiv:1205.3005)."}, "notes": ["The bands, and so the gap, were made self-consistent with spin–orbit coupling, with no atom moved.", "r²SCAN puts lutetium's filled 4f level too high, so it may form the valence top here or mix into it, where a real crystal's doesn't.", "The remaining notes are on the crystal's structure and ground state.", "The gap of an oxide of Zn, Cd, In or tetravalent Sn in r²SCAN is often half the real one."], "caution": "The crystal's structure or ground state is in some doubt; see the notes after the results.", "structure": {"cell": {"a": 6.202, "c": 12.189}, "sites": [["Lu", "2a", 0, 0, 0], ["Lu", "4b", "1/3", "2/3", 0.0359], ["In", "6c", 0.3333, 0, 0.2699], ["O", "2a", 0, 0, 0.3065], ["O", "4b", "1/3", "2/3", 0.2372], ["O", "6c", 0.3027, 0, 0.0972], ["O", "6c", 0.367, 0, 0.4402]], "relaxed_in": "r²SCAN", "starting_structure": "a calculated one from the Alexandria database"}, "values": {"r²SCAN_gap_without_the_coupling_eV": 2.29, "r²SCAN_gap_with_the_coupling_eV": 2.21, "valence_top_at": "Γ", "conduction_bottom_at": "Γ", "valence_spin_splitting_meV": 0, "valence_spin_splitting_coefficient_α_eV_Å": "under 0.05", "conduction_spin_splitting_meV": 0, "conduction_spin_splitting_coefficient_α_eV_Å": "under 0.05"}, "ground_state": {"method": "r²SCAN", "program": "dft", "energy_above_hull_meV_per_atom": 33, "magnetic_order": "none"}, "notes_on_the_results": {"notes": ["Without the coupling, neither edge is a threefold level that lies clear of the other bands, so no split-off energy is given.", "Spins at the valence edge: the band's two branches lie within 1 meV of each other. Near Γ they have no splitting that is linear in k, or one with a coefficient under 0.05 eV Å. The fit gives about 0.040, which is too small to be resolved here.", "Spins at the conduction edge: the band's two branches lie within 1 meV of each other. Near Γ they have no splitting that is linear in k, or one with a coefficient under 0.05 eV Å.", "The remaining notes are on the crystal's structure and ground state.", "Learned potentials relaxed some other structures of this formula and put them higher, and DFT didn't calculate them, so one may still be lower."]}, "run_times": {"this_property": ["r²SCAN+SOC single point with band energies (30 atoms, 32 k-points, with a search for the band edges over many further k-points): 1.9 min on 16 vCPUs (AMD EPYC)."]}}